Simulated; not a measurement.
{"subject": "2H-MoTe₂ with Br on 6.25% of the Te sites (1.6×10²¹ cm⁻³)", "series": ["Dopants on 6.25% of the Te sites of 2H-MoTe₂ (1.6×10²¹ cm⁻³)", "Br on Te in 2H-MoTe₂"], "host": {"name": "2H-MoTe₂", "space_group": "P6_3/mmc", "conventional_vectors_ang": {"a": [3.542, 0.0, 0.0], "b": [-1.771, 3.068, 0.0], "c": [0.0, 0.0, 14.181]}, "about": "Its lattice was relaxed beforehand in our DFT code, with r²SCAN+rVV10. It's the bulk layered crystal, and not a monolayer. Where the cell has several layers, only one holds a dopant.", "conduction_edge_at": "0.58 of the way from Γ to K", "valence_edge_at": "Γ"}, "cell": {"about": "One neutral dopant in a periodic cell with the undoped lattice, so the dopants form an ordered array, all of them substitutional, with no pairs, clusters or compensating defects. It doesn't show whether so much can be dissolved, or how much of it would be active in a real sample. In particular, one neutral dopant can't form a negative DX centre by taking another's electron.", "formula": "Mo8Te15Br", "nearest_dopants_apart_ang": 7.1, "vectors_ang": [[3.542, -6.135, 0.0], [-3.542, -6.135, 0.0], [0.0, 0.0, -14.181]]}, "structure": {"method": "r²SCAN+rVV10 in VASP 6.6.1 (our patched build), on a k-mesh of 4×4×4, shifted off Γ, with our own optimiser. PBEsol first relaxed 6 starts with no symmetry in a cell of 72 atoms: the dopant on its site, with its neighbours moved out or in, with a bond broken in either of two ways, and shaken. r²SCAN+rVV10 then relaxed the lowest few there, each with the symmetry that it nearly had, and the best once more with no symmetry and a bond stretched. The lowest, and up to three others that might be lower at this concentration, were then relaxed in this cell. A form with less symmetry is taken only if it's lower by about 0.03 eV. In r²SCAN+rVV10, a dopant whose valence differs from the replaced atom's began with a moment, and unless one is given lost it, or was lower without it. A hybrid's own relaxation, which wasn't run, might trap a carrier that this leaves free.", "site": "Te site, beside 3 Mo", "point_group": "m", "keeps_the_site's_symmetry": false, "dopant's_move_ang": 0.15, "bonds_ang": ["Mo 2.625", "Mo 2.668", "Mo 2.668"], "moment_bohr_magnetons": 1.0, "the_replaced_atom's_bonds_ang": ["Mo 2.722", "Mo 2.722", "Mo 2.722"], "atoms_near_the_dopant_ang": ["Br 0.000 0.000 0.000", "Mo -1.782 -1.029 1.630", "Mo -0.147 2.103 1.634", "Mo 1.748 -1.179 1.634", "Te 0.006 0.003 3.420", "Te 1.731 3.047 -0.129", "Te 3.504 -0.024 -0.129"], "other_forms": [{"energy_over_it_eV": 0.06, "site": "Te site, beside 3 Mo", "point_group": "3m", "keeps_the_site's_symmetry": true, "dopant's_move_ang": 0.11, "bonds_ang": ["Mo 2.656", "Mo 2.656", "Mo 2.656"]}], "notes": ["Another site or form lies close, and the other methods might prefer it."]}, "lattice_strain": {"method": "r²SCAN+rVV10 in VASP 6.6.1 (our patched build): the doped cell's stress, less the undoped cell's and corrected for the plane waves' cutoff and the forces left on its atoms, over the host's stiffness. This is the strain that would free the cell, to first order, averaged over the dopant's orientations. It includes the free carriers' own effect. The bands below are at the undoped lattice, and the gap's further change is the undoped host's under this strain, in r²SCAN+rVV10.", "known_error": "Against measured lattices, for 17 dopants in Si, Ge, diamond, GaAs, GaSb and two oxides, the median error in the strain over the dopants' density was 0.25 Å³, or 9%, with every sign right, which passed our check. In those oxides, Nb's in SrTiO₃ was 1% too large, and Sn's in In₂O₃ 37% too small. It has no layered host.", "mean_linear_strain_percent": -0.056, "by_axis_percent": {"across c": 0.011, "along c": -0.19}, "linear_strain_over_the_dopants'_density_ang3": -0.35, "gap's_further_change_eV": -0.01}, "bands": {"method": "Each method is a self-consistent run in VASP 6.6.1 (our patched build) on the structure above, with a Gaussian smearing of 0.08 eV and no spin–orbit coupling. Our own script unfolds its orbitals by projecting them on the host's Bloch states. A doped cell's band edge is where most of the weight of the host's edge state has gone, so the dopant's own states may lie in the gap beyond it. Where the dopant splits degenerate states, an edge or valley is the mean of those that fold onto one k-point of the cell. Changes are from the same cell with no dopant, and an edge's own shift is against the mean potential at the cores of the host's atoms beyond the dopant's neighbours. A share on an atom is that of the weight within all the atoms' spheres. Carriers count as free where over half of their orbital (or 35%, if that gives a whole number of them) lies on the host's few states nearest the edge, or nearly all on its nearest dozen, and the edge itself holds some. Two filled orbitals that share one such state evenly count as one. The plane waves reach 330 eV, with the PAW files Br_GW, Mo_sv and Te_GW. Levels are from the doped cell's valence edge, and their ranges are over the k-points that were run. The dopant's own are the states with over a quarter of their weight on it, within the energies that were looked at. For these levels, an edge that isn't well defined is taken as the undoped cell's, aligned by the potential at the cores, or, in a cell with no free carriers or partly filled band, as its lowest empty level, if that is higher.", "known_error": "Which of a dopant's carriers are bound, and its own levels, weren't checked against measurements, and one dopant in a cell can't be a mixture of charge states. Mo on 6.25% of In₂O₃'s In sites has no free electrons here in HSE06, though measured Mo-doped films have 2 to 5×10²⁰ cm⁻³. In our tests on F in ZnO and Al in Si, a cutoff of 620 eV with finer grids moved the meta-GGAs' change of gap, Fermi level and mass by at most 1%. For Al in 54 atoms of Si, a finer k-mesh moved HSE06's by 3%, 1% and under 1%. The array's shape matters. For 147 dopants in two shapes of cell, scaled to one concentration, r²SCAN's change of gap differed by a median of 0.012 eV (28% of it), and for one in ten by over 0.04 eV, or more than its own size.", "HSE06, a screened hybrid": {"k_mesh": "3×3×3, through Γ", "spin": "It was started with a moment, and the array's moments are all parallel. An edge's level is the two spins' mean.", "outcome": "It gives no free carriers.", "moment_bohr_magnetons": {"cell": 1.0, "in_the_dopant's_sphere": 0.01, "in_its_neighbours'": 1.48}, "undoped_gap_eV": 1.181, "conduction_edge": {"note": "It isn't well defined, since the dopant spreads its weight over levels that lie well apart.", "split_in_the_minority_spin_between": [{"shift_eV": -0.009, "weight_percent": 34}, {"shift_eV": 0.131, "weight_percent": 47}]}, "valence_edge": {"shift_eV": -0.096, "weight_kept_percent": 92, "on_the_dopant_percent": 0.5, "minority_spin_over_majority_eV": 0.054}, "gap_between_the_cell's_filled_and_empty_bands_at_the_k_points_run_eV": 0.672, "next_valleys": [{"band": "conduction", "at": "K", "from_the_edge_when_undoped_eV": 0.175, "change_eV": null}, {"band": "valence", "at": "K", "from_the_edge_when_undoped_eV": 0.054, "change_eV": -0.027}], "impurity_bands_in_the_gap": [{"spin": "majority", "mean_eV": 0.33, "range_eV": [0.1, 0.47], "filled_percent": 100, "on_the_dopant_percent": 4, "on_its_neighbours_percent": 65, "can_hold_electrons": 1}], "energies_looked_at_eV": [-1.1, 2.6]}, "r²SCAN, a meta-GGA": {"k_mesh": "6×6×6, shifted off Γ", "spin": "It was started with a moment, and the array's moments are all parallel. An edge's level is the two spins' mean.", "outcome": "The dopant mixes so strongly with the host's conduction band that its electrons are neither clearly free nor clearly bound, so they are given no number, Fermi level or mass.", "moment_bohr_magnetons": {"cell": 0.99, "in_the_dopant's_sphere": 0.02, "in_its_neighbours'": 1.25}, "undoped_gap_eV": 0.878, "conduction_edge": {"note": "It isn't well defined, since the dopant spreads its weight over levels that lie well apart.", "split_in_the_minority_spin_between": [{"shift_eV": -0.052, "weight_percent": 43}, {"shift_eV": 0.077, "weight_percent": 42}]}, "valence_edge": {"shift_eV": -0.059, "weight_kept_percent": 95, "on_the_dopant_percent": 0.5, "minority_spin_over_majority_eV": 0.077}, "gap_between_the_cell's_filled_and_empty_bands_at_the_k_points_run_eV": 0.015, "next_valleys": [{"band": "conduction", "at": "K", "from_the_edge_when_undoped_eV": 0.139, "change_eV": null}, {"band": "valence", "at": "K", "from_the_edge_when_undoped_eV": 0.071, "change_eV": -0.054}], "impurity_bands_in_the_gap": [{"spin": "majority", "mean_eV": 0.55, "range_eV": [0.29, 0.74], "filled_percent": 98, "on_the_dopant_percent": 3, "on_its_neighbours_percent": 72, "can_hold_electrons": 1}], "energies_looked_at_eV": [-0.9, 2.1]}, "TASK, a meta-GGA made for band gaps": {"k_mesh": "6×6×6, shifted off Γ", "spin": "It was started with a moment, and the array's moments are all parallel. An edge's level is the two spins' mean.", "outcome": "It gives no free carriers.", "moment_bohr_magnetons": {"cell": 1.0, "in_the_dopant's_sphere": 0.01, "in_its_neighbours'": 1.57}, "undoped_gap_eV": 1.085, "conduction_edge": {"note": "It isn't well defined, since the dopant spreads its weight over levels that lie well apart.", "split_in_the_minority_spin_between": [{"shift_eV": -0.085, "weight_percent": 16}, {"shift_eV": 0.087, "weight_percent": 65}, {"shift_eV": 0.3, "weight_percent": 7}]}, "valence_edge": {"shift_eV": -0.062, "weight_kept_percent": 94, "on_the_dopant_percent": 0.5, "minority_spin_over_majority_eV": 0.076}, "gap_between_the_cell's_filled_and_empty_bands_at_the_k_points_run_eV": 0.17, "next_valleys": [{"band": "conduction", "at": "K", "from_the_edge_when_undoped_eV": 0.027, "change_eV": null}, {"band": "valence", "at": "K", "from_the_edge_when_undoped_eV": 0.038, "change_eV": -0.042}], "impurity_bands_in_the_gap": [{"spin": "majority", "mean_eV": 0.59, "range_eV": [0.34, 0.78], "filled_percent": 100, "on_the_dopant_percent": 4, "on_its_neighbours_percent": 73, "can_hold_electrons": 1}], "energies_looked_at_eV": [-1.0, 2.3]}, "LAK, a meta-GGA made for gaps and bonding": {"k_mesh": "6×6×6, shifted off Γ", "spin": "It was started with a moment, and the array's moments are all parallel. An edge's level is the two spins' mean.", "outcome": "It gives no free carriers.", "moment_bohr_magnetons": {"cell": 1.0, "in_the_dopant's_sphere": 0.02, "in_its_neighbours'": 1.43}, "undoped_gap_eV": 0.942, "conduction_edge": {"note": "It isn't well defined, since the dopant spreads its weight over levels that lie well apart.", "split_in_the_minority_spin_between": [{"shift_eV": -0.028, "weight_percent": 31}, {"shift_eV": 0.099, "weight_percent": 50}]}, "valence_edge": {"shift_eV": -0.073, "weight_kept_percent": 93, "on_the_dopant_percent": 0.5, "minority_spin_over_majority_eV": 0.064}, "gap_between_the_cell's_filled_and_empty_bands_at_the_k_points_run_eV": 0.256, "next_valleys": [{"band": "conduction", "at": "K", "from_the_edge_when_undoped_eV": 0.171, "change_eV": null}, {"band": "valence", "at": "K", "from_the_edge_when_undoped_eV": 0.025, "change_eV": -0.03}], "impurity_bands_in_the_gap": [{"spin": "majority", "mean_eV": 0.44, "range_eV": [0.2, 0.61], "filled_percent": 100, "on_the_dopant_percent": 4, "on_its_neighbours_percent": 70, "can_hold_electrons": 1}], "energies_looked_at_eV": [-1.0, 2.2]}, "agreement": "The methods that give one agree on the number of free carriers."}, "run_times": ["PBEsol relaxation of a doped cell in VASP, 8 runs (72 atoms): 746 to 2,302 s each on 8 vCPUs (AMD EPYC, Intel Xeon).", "r²SCAN+rVV10 relaxation of a doped cell in VASP, 5 runs (24 to 72 atoms): 547 to 15,728 s each on 32 vCPUs (AMD EPYC).", "r²SCAN+rVV10 relaxation of a doped cell in VASP (24 atoms): 1,009 s on 8 vCPUs (AMD EPYC).", "r²SCAN+rVV10 stress of the doped cell in VASP (24 atoms): 2,035 s on 32 vCPUs (Intel Xeon).", "r²SCAN+rVV10 stress of the undoped cell in VASP (24 atoms): 532 s on 16 vCPUs (AMD EPYC).", "r²SCAN bands of the doped cell in VASP (24 atoms): 1,041 s on 32 vCPUs (Intel Xeon).", "r²SCAN bands of the undoped cell in VASP (24 atoms): 203 s on 32 vCPUs (AMD EPYC).", "r²SCAN bands of the undoped cell with carriers in a uniform background in VASP (24 atoms): 274 s on 32 vCPUs (AMD EPYC).", "TASK bands of the doped cell in VASP (24 atoms): 1,423 s on 32 vCPUs (AMD EPYC).", "TASK bands of the undoped cell in VASP (24 atoms): 233 s on 32 vCPUs (AMD EPYC).", "TASK bands of the undoped cell with carriers in a uniform background in VASP (24 atoms): 240 s on 32 vCPUs (Intel Xeon).", "LAK bands of the doped cell in VASP (24 atoms): 1,155 s on 32 vCPUs (Intel Xeon).", "LAK bands of the undoped cell in VASP (24 atoms): 266 s on 32 vCPUs (AMD EPYC).", "HSE06 bands of the doped cell in VASP (24 atoms): 8,978 s on 32 vCPUs (Intel Xeon).", "HSE06 bands of the undoped cell in VASP (24 atoms): 2,300 s on 32 vCPUs (AMD EPYC)."]}